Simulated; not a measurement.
{"formula": "SrAmO4", "space_group": "Pbcm", "property": "orbital make-up of the electronic states", "method": {"name": "r²SCAN, with Löwdin's projections of the states", "program": "our DFT code", "known_error": "In our tests on 61 crystals, our DFT code and VASP agreed within 0.05 eV on a centre and 1 point on a share nine times in ten, but another choice of orbitals often changes a share by 10 to 60% of itself, and typically moves a centre by 0.1 eV, or by 0.3 for an early metal's d and 0.7 for a metal's p."}, "notes": ["Our DFT code projects the states on free atoms' orbitals, made orthogonal by Löwdin's method, and our own script averages over energy, so counts and shares are approximate.", "A shell's centre is the mean energy of the middle 80% of its filled states, over all its element's atoms, and its marks are the means around their 10% and 90% points. Its count includes its share of the bonds, so a formally empty shell has one too.", "What a shell has below the lowest energy that is counted, as in the 2s bands of N, O and F, is left out, so its count can be short.", "Energies are from the valence-band top, and states are counted down to −12 eV. A shell may have gaps between its marks, so its centre is a mean and needn't be a level. Weight in a distant band can pull a mark far out, and the centre too.", "In reality the 5f states of Am are much changed by spin–orbit coupling and by correlation, which are left out, so their figures are only a rough guide.", "The shares of the highest filled and the lowest empty state are means over any states that are degenerate with them. Those within 0.3 eV can differ, since a flatter band nearby can outweigh that state.", "The rest of the states lies in shells that aren't named, such as most elements' outer s, or in no orbital, as between the atoms. Most metals' empty p shells aren't projected on, so their neighbours' counts and shares take in part of that weight.", "The empty d shell of Sr is projected on for the shares, and not for the counts.", "The d shells of Sr and Am are wide enough to take in part of the neighbours' states, so their weight in the filled states can be too high.", "The remaining notes are on the crystal's structure and ground state.", "Nearly all the compounds of Am from which the hull is built are copies of like elements' compounds, so a missing competing phase is likelier than usual.", "A partly filled 5f shell has several states in r²SCAN, and a calculation can end in one that is up to 0.1 eV per atom above the lowest, with another gap and another ranking of the magnetic orders. In our tests against measurement, r²SCAN bound trivalent americium too weakly, by about 0.8 eV for each Am atom, and tetravalent by 0.4. So it can make americium divalent where it really isn't.", "r²SCAN puts the filled 5f levels of americium too high and the empty ones too low, so the real gap may be much wider than r²SCAN's, as it was by 1.5 to 2 eV in our tests of three dioxides.", "r²SCAN can choose the wrong magnetic order, or give one to a crystal that really has none."], "caution": "The crystal's structure or ground state is in some doubt; see the notes after the results.", "structure": {"cell": {"a": 5.375, "b": 8.003, "c": 8.103}, "sites": [["Sr", "4d", 0.4661, 0.2019, 0.25], ["Am", "4a", 0, 0, 0], ["O", "4c", 0.172, 0.25, 0], ["O", "4d", 0.1369, 0.5432, 0.25], ["O", "8e", 0.3018, 0.5766, 0.579]], "relaxed_in": "r²SCAN", "starting_structure": "a guess, made by putting other elements into another crystal's structure, with its cell estimated from like compounds, by learned potentials and a fit to DFT's volumes"}, "values": {"filled_shells": {"Am 6d": {"electrons_per_atom": 1.5, "centre_eV": -4.05, "lower_mark_eV": -5.0, "upper_mark_eV": -2.6}, "Am 5f": {"electrons_per_atom": 5.8, "centre_eV": -2.32, "lower_mark_eV": -4.0, "upper_mark_eV": -0.8}, "O 2p": {"electrons_per_atom": 4.6, "centre_eV": -3.09, "lower_mark_eV": -4.7, "upper_mark_eV": -1.4}}, "shares_within_0.3_eV_of_the_valence_band_top_percent": {"Am 5f": 50, "O 2p": 44, "Sr 4d": 2, "Am 6d": 1, "the rest": 3}, "shares_within_0.3_eV_of_the_conduction_band_bottom_percent": {"Am 5f": 66, "O 2p": 30, "Sr 4d": 1, "the rest": 3}, "shares_of_the_highest_filled_state_percent": {"Am 5f": 48, "O 2p": 47, "Sr 4d": 1, "the rest": 4}, "shares_of_the_lowest_empty_state_percent": {"Am 5f": 69, "O 2p": 27, "Sr 4d": 1, "the rest": 2}, "other_spins_edge_below_the_valence_band_top_eV": 1.08, "other_spins_edge_above_the_conduction_band_bottom_eV": 1.41, "top_and_bottom_have_opposite_spins": false}, "ground_state": {"method": "r²SCAN", "program": "our DFT code", "energy_above_hull_meV_per_atom": 26, "magnetic_order": "ferromagnetic"}, "notes_on_the_results": {"notes": ["The remaining notes are on the crystal's structure and ground state.", "The ground state's moments on americium are the spins alone, without the orbital moments that spin–orbit coupling brings. The real moments on americium, and their order, may be quite different, or they may vanish."]}, "run_times": {"this_property": ["Our DFT code, r²SCAN single point with density of states, 2 runs (24 atoms, 96 k-points, 539-point k-mesh for the density of states, spin-polarised): 2.7 to 2.8 min each on 16 vCPUs (Intel Xeon).", "Of these, the runs added for the analysis of the shells (methods run: r²SCAN) used 44 vCPU-minutes.", "Of these, the runs added for the analysis of the band edges (methods run: r²SCAN) used 43 vCPU-minutes.", "A calculation may also rest on runs that weren't added for it."]}}